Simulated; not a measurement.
{"material": "AlN with Mg on 25% of the cation sites and Hf on 25% of the cation sites, with the dopants in quasi-random arrangement 2, stress-free", "wanted": "its permittivity, stiffness and piezoelectric constants", "series": ["AlN with 12 Mg on cation sites and 12 Hf on cation sites, in a cell of 48 formula units, stress-free: the dopants' arrangement changes", "AlN with n Mg on cation sites and n Hf on cation sites, in a cell of 48 formula units, with the dopants in quasi-random arrangement 2, stress-free: the number n changes"], "method": "Plane-wave PAW DFT in our DFT code, at 0 K, in a neutral periodic cell of 48 formula units, Al24Mg12Hf12N48, with a smooth cutoff centred at 570 eV (510 in HSE06). Structures were searched with the learned potential PET-MAD, and relaxed on the forces of r²SCAN+rVV10. The cations are in one fixed quasi-random arrangement. The cell's a and c are relaxed, and it keeps its hexagonal shape. Values in r²SCAN, PBEsol, LDA and HSE06 are each relaxed again in that functional, on its own lattice. Gaps are between the last filled and the first empty level on four k-points that include Γ, after a search for lower electronic states. Optical permittivities and Born charges are by perturbation theory, on k-points that our DFT code refines. The ions' harmonic response, the stiffness and the Berry phases are by finite differences on the k-point (¼, ¼, ¼), and in HSE06 on those four points.", "definitions": "Permittivities are relative and at fixed strain, stiffnesses are at fixed field, and piezoelectric constants are the proper ones. All are those of one domain, with no part from moving walls, hopping defects or a change of phase. Axis 3 is c, from a cation to the anion that it bonds along c, and the tensors are averaged about it. d33f = e33/C33 and e31f = e31 − e33·C13/C33 are a clamped film's, kt² = e33²/(e33² + ε₀·ε33·C33), and the sound speed is the longitudinal one at open circuit. The effective polar frequency is that at which one vibration with all the Born charges' strength would give the ions' part of the permittivity. The shifts are means along axis 3, for a field or a strain along it, and linearity is tested only there. Coordinations are Hoppe's effective ones.", "known_errors": ["Mean errors of r²SCAN+rVV10 against measurements at room temperature, with marks that were set beforehand: undoped wurtzites' stiffness, 5% on 15 values (mark 10%); undoped wurtzites' piezoelectric constants, 17% on 6 values (mark 20%); undoped wurtzites' static permittivity, 8% on 5 values (mark 15%); AlScN's stiffness, 5% on 14 values (mark 10%) and 8% on 6 changes with doping (mark 50%); AlScN's piezoelectric constants e, 10% on 11 values (mark 20%) and 22% on 2 changes with doping (mark 50%); AlScN's piezoelectric constants d, 13% on 7 values (mark 30%); d33 in wurtzite alloys other than AlScN, 57% on 4 values (mark 30%), which misses; their gain in d33, 37% on 6 changes with doping (mark 50%); AlN alloys' coupling, 36% on 7 values (mark 30%) and 65% on 2 changes with doping (mark 50%), which misses; AlN alloys' sound speed, 6% on 5 values (mark 7%) and 20% on 3 changes with doping (mark 50%); AlN alloys' static permittivity, 19% on 8 values (mark 20%); wurtzites' optical permittivity, 12% on 11 values (mark 10%) and 37% on 5 changes with doping (mark 50%), which misses.", "For AlN and its alloys alone, the sizes were off by these amounts: static permittivity −35 to +15% (9 values); constants e −13 to +24% (14 values); constants d −22 to +28% (9 values); coupling −4 to +94% (7 values); stiffness −16 to +14% (19 values); optical permittivity −6 to −3% (3 values).", "Most alloys' measured values are films' or resonators', and laboratories differ by up to about half, so that error may not all be the method's. Strained films, GaN's piezoelectric constants and hosts other than AlN, GaN and ZnO weren't checked against measurements.", "Against denser k-meshes, in three alloys, the semilocal permittivities, stiffnesses and e33 moved by 0.2% at most, and the shears' e by under 2%.", "In 8 polar cells VASP, along our DFT code's patterns of shifts, differed on average by 12.6% in the ions' part of ε33, 1.2% in e33 and 0.3% in C33.", "In 12 nitride alloys, the standard deviation between two or three quasi-random arrangements was 0 to 8% in e33, 1 to 12% in d33f and 0 to 5% in ε33."], "phases": {"wurtzite": {"static_permittivity_33": {"r²SCAN+rVV10": 15.61, "r²SCAN": 15.37, "PBEsol": 17.3, "LDA": 17.25, "HSE06": 15.92}, "static_permittivity_11": {"r²SCAN+rVV10": 9.21, "r²SCAN": 9.23, "PBEsol": 9.83, "LDA": 9.66, "HSE06": 9.12}, "optical_permittivity_33": {"r²SCAN+rVV10": 5.31, "r²SCAN": 5.27, "PBEsol": 5.89, "LDA": 5.84, "HSE06": 5.08}, "optical_permittivity_11": {"r²SCAN+rVV10": 5.01, "r²SCAN": 4.97, "PBEsol": 5.49, "LDA": 5.45, "HSE06": 4.8}, "e33_C_per_m2": {"r²SCAN+rVV10": 3.44, "r²SCAN": 3.32, "PBEsol": 3.64, "LDA": 3.79, "HSE06": 3.45}, "e31_C_per_m2": {"r²SCAN+rVV10": -0.84, "r²SCAN": -0.79, "PBEsol": -0.86, "LDA": -0.91, "HSE06": -0.81}, "e15_C_per_m2": {"r²SCAN+rVV10": -0.2, "r²SCAN": -0.19, "PBEsol": -0.2, "LDA": -0.2, "HSE06": -0.19}, "d33_pm_per_V": {"r²SCAN+rVV10": 52.9, "r²SCAN": 48.2, "PBEsol": 76.1, "LDA": 80.9, "HSE06": 53.2}, "d31_pm_per_V": {"r²SCAN+rVV10": -18.3, "r²SCAN": -16.6, "PBEsol": -26.0, "LDA": -27.7, "HSE06": -18.3}, "d15_pm_per_V": {"r²SCAN+rVV10": -1.9, "r²SCAN": -1.9, "PBEsol": -2.0, "LDA": -1.9, "HSE06": -1.8}, "d33f_pm_per_V": {"r²SCAN+rVV10": 22.14, "r²SCAN": 21.2, "PBEsol": 27.0, "LDA": 27.12, "HSE06": 22.54}, "e31f_C_per_m2": {"r²SCAN+rVV10": -3.72, "r²SCAN": -3.49, "PBEsol": -4.29, "LDA": -4.59, "HSE06": -3.71}, "thickness_coupling_kt2_percent": {"r²SCAN+rVV10": 35.5, "r²SCAN": 34.1, "PBEsol": 39.1, "LDA": 40.2, "HSE06": 35.6}, "C33_GPa": {"r²SCAN+rVV10": 155, "r²SCAN": 157, "PBEsol": 135, "LDA": 140, "HSE06": 153}, "C11_GPa": {"r²SCAN+rVV10": 280, "r²SCAN": 278, "PBEsol": 264, "LDA": 278, "HSE06": 279}, "C12_GPa": {"r²SCAN+rVV10": 143, "r²SCAN": 138, "PBEsol": 141, "LDA": 152, "HSE06": 141}, "C13_GPa": {"r²SCAN+rVV10": 130, "r²SCAN": 127, "PBEsol": 127, "LDA": 136, "HSE06": 129}, "C44_GPa": {"r²SCAN+rVV10": 103, "r²SCAN": 102, "PBEsol": 98, "LDA": 105, "HSE06": 105}, "sound_speed_along_c_km_per_s": {"r²SCAN+rVV10": 6.64, "r²SCAN": 6.62, "PBEsol": 6.38, "LDA": 6.46, "HSE06": 6.61}, "gap_eV": {"r²SCAN+rVV10": 2.24, "r²SCAN": 2.27, "PBEsol": 1.85, "LDA": 1.75, "HSE06": 3.05}, "lattice_constants_A": {"r²SCAN+rVV10": [3.328, 4.96], "r²SCAN": [3.328, 4.991], "PBEsol": [3.342, 4.924], "LDA": [3.321, 4.854], "HSE06": [3.334, 4.958]}, "what_explains_them_in_r²SCAN+rVV10": {"c_over_a": 1.49, "mean_u": 0.404, "least_and_most_buckling_of_a_column_A": [0.28, 0.63], "volume_per_cation_site_A3": 23.78, "density_g_per_cm3": 5.46, "by_element": {"Hf": {"coordination": 4.0, "bond_A": 2.052, "bader_charge_e": 2.32, "born_charge_11_33_e": [3.56, 4.12], "shift_against_N_pm_per_MV_per_cm": 0.61, "shift_against_N_pm_per_percent_of_strain": 2.75}, "Al": {"coordination": 3.9, "bond_A": 1.907, "bader_charge_e": 2.49, "born_charge_11_33_e": [2.65, 2.81], "shift_against_N_pm_per_MV_per_cm": 0.32, "shift_against_N_pm_per_percent_of_strain": 1.24}, "Mg": {"coordination": 3.9, "bond_A": 2.077, "bader_charge_e": 1.7, "born_charge_11_33_e": [1.85, 2.05], "shift_against_N_pm_per_MV_per_cm": 0.47, "shift_against_N_pm_per_percent_of_strain": 2.0}, "N": {"coordination": 3.8, "bond_A": 1.97, "bader_charge_e": -2.25, "born_charge_11_33_e": [-2.68, -2.95]}}, "largest_shear_stress_that_the_held_shape_leaves_GPa": 0.6, "effective_polar_frequency_11_33_per_cm": [596, 415], "ions'_part_of_the_permittivity_33": {"linear": 10.29, "between fields of ±1 MV/cm": 10.29}, "with_the_ions_clamped": {"e33_C_per_m2": -0.37, "C33_GPa": 355}, "ions'_part_of_e33_C_per_m2": {"linear": 3.8, "between strains of ±0.5%": 3.81}}}}, "changes": {"from": "AlN with Mg on 25% of the cation sites and Hf on 25% of the cation sites, stress-free", "the wurtzite phase's static permittivity along c": {"r²SCAN+rVV10": 1.05, "r²SCAN": 1.09, "PBEsol": 1.24, "LDA": 0.99, "HSE06": 1.15, "methods_agree_on_the_sign": "yes"}, "the wurtzite phase's e33, in C/m²": {"r²SCAN+rVV10": 0.17, "r²SCAN": 0.2, "PBEsol": 0.13, "LDA": 0.06, "HSE06": 0.14, "methods_agree_on_the_sign": "yes"}, "the wurtzite phase's d33 with its plane clamped, in pm/V": {"r²SCAN+rVV10": 1.22, "r²SCAN": 1.73, "PBEsol": 0.81, "LDA": 0.22, "HSE06": 0.98, "methods_agree_on_the_sign": "yes"}, "the wurtzite phase's thickness coupling kt², in %": {"r²SCAN+rVV10": 0.8, "r²SCAN": 1.6, "PBEsol": -0.2, "LDA": -0.8, "HSE06": 0.3, "methods_agree_on_the_sign": "no"}, "the wurtzite phase's C33, in GPa": {"r²SCAN+rVV10": -2, "r²SCAN": -3, "PBEsol": 1, "LDA": 2, "HSE06": 0, "methods_agree_on_the_sign": "no"}}, "r²SCAN+rVV10_structure_of_the_wurtzite_phase": {"cell_A": [[9.983, 0.0, 0.0], [0.0, 11.527, 0.0], [0.0, 0.0, 9.919]], "fractional_positions": {"Hf": "0.0025 0.0003 0.0004; 0.0015 0.4985 0.9722; 0.0120 0.6676 0.2336; 0.3367 0.9971 0.9820; 0.4973 0.2532 0.9827; 0.4895 0.4263 0.2499; 0.6639 0.1661 0.2573; 0.8397 0.4136 0.2494; 0.6696 0.1719 0.7345; 0.8359 0.7464 0.4811; 0.6652 0.6580 0.7461; 0.8381 0.9157 0.7347", "Al": "0.1600 0.2546 0.0089; 0.0122 0.1657 0.2582; 0.1668 0.4127 0.2602; 0.0105 0.0012 0.5035; 0.1718 0.2547 0.5048; 0.1728 0.4117 0.7501; 0.1734 0.7526 0.0034; 0.1746 0.9209 0.2593; 0.0061 0.4968 0.5182; 0.1754 0.7527 0.5028; 0.1731 0.9142 0.7434; 0.4864 0.2570 0.5121; 0.3186 0.1710 0.7456; 0.4874 0.4222 0.7529; 0.3330 0.6669 0.2577; 0.3208 0.5048 0.5069; 0.3270 0.6689 0.7556; 0.6658 0.9944 0.0063; 0.8422 0.2429 0.0002; 0.8451 0.2513 0.5064; 0.8333 0.4091 0.7529; 0.8269 0.7518 0.0160; 0.6569 0.6633 0.2602; 0.6652 0.4892 0.5071", "Mg": "0.0132 0.1715 0.7454; 0.0137 0.6740 0.7519; 0.3228 0.1637 0.2545; 0.3315 0.0051 0.5063; 0.3244 0.5076 0.9966; 0.4982 0.7472 0.9990; 0.4921 0.9070 0.2610; 0.4886 0.7429 0.4955; 0.4933 0.9118 0.7224; 0.6604 0.9982 0.4947; 0.6678 0.5012 0.9967; 0.8368 0.9246 0.2595", "N": "0.0150 0.0067 0.2037; 0.1540 0.2599 0.1988; 0.0045 0.1683 0.4513; 0.1599 0.4171 0.4528; 0.0139 0.9969 0.6993; 0.1759 0.2611 0.6915; 0.0033 0.1724 0.9554; 0.1657 0.4053 0.9399; 0.0114 0.4923 0.1873; 0.1809 0.7610 0.1965; 0.0120 0.6538 0.4468; 0.1558 0.9103 0.4462; 0.9991 0.4926 0.7159; 0.1796 0.7576 0.6899; 0.9985 0.6811 0.9815; 0.1612 0.9040 0.9377; 0.3214 0.9966 0.1878; 0.4987 0.2564 0.1903; 0.3330 0.1838 0.4585; 0.4941 0.4187 0.4587; 0.3191 0.0118 0.7250; 0.4849 0.2573 0.7127; 0.3166 0.1780 0.9451; 0.4958 0.4213 0.9442; 0.3135 0.5041 0.2079; 0.4980 0.7272 0.2112; 0.3137 0.6563 0.4446; 0.4951 0.9130 0.4680; 0.3270 0.5017 0.6990; 0.4920 0.7309 0.7081; 0.3153 0.6727 0.9414; 0.5135 0.9238 0.9486; 0.6667 0.0038 0.1972; 0.8443 0.2405 0.1972; 0.6652 0.1884 0.4675; 0.8411 0.4158 0.4569; 0.6722 0.0050 0.7013; 0.8418 0.2578 0.6929; 0.6819 0.1621 0.9506; 0.8331 0.3995 0.9494; 0.6710 0.5028 0.2071; 0.8245 0.7440 0.2174; 0.6692 0.6448 0.4545; 0.8474 0.9232 0.4705; 0.6646 0.4783 0.6992; 0.8375 0.7435 0.6868; 0.6861 0.6693 0.9476; 0.8270 0.9109 0.9546"}}, "run_times": ["one phase's search with PET-MAD, and its r²SCAN+rVV10 relaxations in our DFT code, 2 runs (96 atoms): 235 to 296 s each on 8 vCPUs (Intel Xeon).", "r²SCAN+rVV10 relaxations and responses to fields and strains, for 1 phase, in our DFT code (96 atoms): 896 s on 16 vCPUs (AMD EPYC).", "the phases relaxed again in r²SCAN, in our DFT code, with steps from PET-MAD (96 atoms): 117 s on 8 vCPUs (AMD EPYC).", "r²SCAN relaxations and responses to fields and strains, for 1 phase, in our DFT code (96 atoms): 891 s on 16 vCPUs (Intel Xeon).", "the phases relaxed again in PBEsol, in our DFT code, with steps from PET-MAD (96 atoms): 113 s on 8 vCPUs (Intel Xeon).", "PBEsol relaxations and responses to fields and strains, for 1 phase, in our DFT code (96 atoms): 475 s on 16 vCPUs (AMD EPYC 9R45).", "the phases relaxed again in LDA, in our DFT code, with steps from PET-MAD (96 atoms): 104 s on 8 vCPUs (AMD EPYC).", "LDA relaxations and responses to fields and strains, for 1 phase, in our DFT code (96 atoms): 432 s on 16 vCPUs (AMD EPYC).", "HSE06 relaxations and responses to fields and strains, for 1 phase, in our DFT code (96 atoms): 7,984 s on 16 vCPUs (AMD EPYC)."]}